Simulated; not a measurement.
{"formula": "KNa2PbF8", "space_group": "P2/m", "property": "orbital make-up of the electronic states", "method": {"name": "r²SCAN, with Löwdin's projections of the states", "program": "our DFT code", "known_error": "In our tests on 61 crystals, our DFT code and VASP agreed within 0.05 eV on a centre and 1 point on a share nine times in ten, but another choice of orbitals often changes a share by 10 to 60% of itself, and typically moves a centre by 0.1 eV, or by 0.3 for an early metal's d and 0.7 for a metal's p."}, "notes": ["Our DFT code projects the states on free atoms' orbitals, made orthogonal by Löwdin's method, and our own script averages over energy, so counts and shares are approximate.", "A shell's centre is the mean energy of the middle 80% of its filled states, over all its element's atoms, and its marks are the means around their 10% and 90% points. Its count includes its share of the bonds, so a formally empty shell has one too.", "What a shell has below the lowest energy that is counted, as in the 2s bands of N, O and F, is left out, so its count can be short.", "Energies are from the valence-band top, and states are counted down to −12 eV, or −17 for K 3p and Pb 6s. A shell may have gaps between its marks, so its centre is a mean and needn't be a level. Weight in a distant band can pull a mark far out, and the centre too.", "The shares of the highest filled and the lowest empty state are means over any states that are degenerate with them. Those within 0.3 eV can differ, since a flatter band nearby can outweigh that state.", "The rest of the states lies in shells that aren't named, such as most elements' outer s, or in no orbital, as between the atoms. Most metals' empty p shells aren't projected on, so their neighbours' counts and shares take in part of that weight.", "These states are calculated without spin–orbit coupling, which would split Pb 6p.", "The remaining notes are on the crystal's structure and ground state.", "Where the moments lie on non-metals, the gap in r²SCAN can be far narrower than a hybrid functional's.", "r²SCAN can choose the wrong magnetic order, or give one to a crystal that really has none."], "values": {"filled_shells": {"K 3p": {"electrons_per_atom": 6.0, "centre_eV": -9.14, "lower_mark_eV": -9.2, "upper_mark_eV": -9.1}, "Pb 6s": {"electrons_per_atom": 0.8, "centre_eV": -5.69, "lower_mark_eV": -5.7, "upper_mark_eV": -5.6}, "Pb 6p": {"electrons_per_atom": 0.7, "centre_eV": -2.52, "lower_mark_eV": -2.8, "upper_mark_eV": -1.6}, "F 2p": {"electrons_per_atom": 5.6, "centre_eV": -1.05, "lower_mark_eV": -2.7, "upper_mark_eV": -0.4}}, "shares_within_0.3_eV_of_the_valence_band_top_percent": {"F 2p": 99, "the rest": 1}, "shares_within_0.3_eV_of_the_conduction_band_bottom_percent": {"F 2p": 97, "the rest": 3}, "shares_of_the_highest_filled_state_percent": {"F 2p": 99, "the rest": 1}, "shares_of_the_lowest_empty_state_percent": {"F 2p": 97, "the rest": 3}}, "structure": {"cell": {"a": 5.077, "b": 7.682, "c": 4.971, "beta": 90.89}, "sites": [["K", "1a", 0, 0, 0], ["Na", "2l", 0.5, 0.2737, 0.5], ["Pb", "1b", 0, 0.5, 0], ["F", "2m", 0.3126, 0, 0.4472], ["F", "2n", 0.2521, 0.5, 0.3335], ["F", "4o", 0.2236, 0.2981, 0.8458]], "relaxed_in": "r²SCAN", "starting_structure": "a calculated one from the Alexandria database"}, "ground_state": {"method": "r²SCAN", "program": "our DFT code", "energy_above_hull_meV_per_atom": 22, "magnetic_order": "antiferromagnetic"}, "notes_on_the_results": {"notes": ["The highest energy at which K 3p holds most of the states is −9.09 eV, and the next band begins 3.30 eV above that."]}, "run_times": {"this_property": ["Our DFT code, r²SCAN single point with density of states (24 atoms, 45 k-points, 539-point k-mesh for the density of states, spin-polarised): 54 s on 16 vCPUs (Intel Xeon)."]}}